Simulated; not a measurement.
{"material": "amorphous SiO₂/largely crystalline HfO₂ with an oxide layer of 75% Ca and 25% Sc", "family": "dipole layers between amorphous silica and largely crystalline hafnia", "design": {"dopant": "Ca", "codopant": "Sc", "share": 25}, "added_cations_1e14_per_cm2": {"Ca": 5.44, "Sc": 1.81}, "method": "Learned potentials made this structure. NEP89 quenched the two films, and PET-MAD relaxed them, and then, with every mass set to 25 u, melted the middle of the stack at 5000 K, held it at 3200 K for 4.5 ps, cooled it to 1400 K in 9 ps and then to 100 K, and relaxed it. r²SCAN at 500 eV (PAW, Γ point, dipole correction) then relaxed it for up to 12 steps, towards 0.12 eV/Å. Atoms tagged 0 stayed where the potentials put them, and those tagged 2 moved as one body. The undoped stacks' and crystalline oxides' values were calculated beforehand in the DFT code, with the same PAW files. A threshold shift is the vacuum step of a blank, which is the same stack with a layer of HfO₂, less this stack's.", "check_against_measurements": "This method missed its check: for six elements, differences between mean shifts were 0.32 V off, where 0.25 was allowed and predicting no change gives 0.44. That supports a large change's direction, and not its size. The other quantities are unchecked. No measured shift was compared for Ca. Measured with Sc alone, in other stacks: −0.05 V for a whole film of its oxide, with fixed charge taken out (Adachi et al., ECS Transactions 11(4), 157, 2007).", "limits": "There is no silicon channel, gate metal or fixed charge, and the layer was put at the interface by hand. The potentials have no explicit long-range electrostatics. PET-MAD's energies favour large dipoles more than r²SCAN's do, so it probably exaggerates differences between layers. The slab's free faces can set its gap. The melt's height is fixed by an assumed volume for each oxide, which the added thickness mostly repeats.", "note": "This is one small glass. Its step scatters from glass to glass by 0.6 to 1.2 V, depending on the layer, so only the mean of many is a prediction. A state's shares are as the DFT code divides it among the atoms, and another division would give other shares.", "zero_of_the_shifts": "The blank only adds HfO₂ to HfO₂, which should shift nothing, yet its vacuum step lies 0.26 ± 0.05 V from that of the stack with no layer, for an unknown cause. So the zero of these shifts is unsure by about that much, and those from the blank were mostly more negative than the measured ones.", "threshold_shift_of_all_cells_V": {"mean": -0.64, "standard_error": 0.078, "cells": 128, "mean_from_the_stack_with_no_layer": -0.376}, "r2SCAN": {"vacuum_step_hafnia_less_silica_eV": -1.529, "slab_gap_eV": 3.736, "highest_filled_state_shares": {"Si": 0.04, "O": 0.95, "Hf": 0.0, "Ca": 0.0, "Sc": 0.0}, "lowest_empty_state_shares": {"Si": 0.0, "O": 0.4, "Hf": 0.6, "Ca": 0.0, "Sc": 0.0}, "threshold_shift_V": -0.493, "largest_force_left_eV_per_angstrom": 0.094, "dopants": {"Ca": {"effective_coordination_number": 5.51, "oxygen_bond_angstrom": 2.39, "share_of_its_oxygens_on_Si": 0.68, "share_of_its_oxygens_on_Hf": 0.5}, "Sc": {"effective_coordination_number": 4.1, "oxygen_bond_angstrom": 2.029, "share_of_its_oxygens_on_Si": 0.78, "share_of_its_oxygens_on_Hf": 0.22}}, "Si_O_Si_bridges": 40, "oxygens_on_one_Si": 16, "O_O_bonds": 0}, "structure_from_the_learned_potentials": {"cell_angstrom": [10.5, 10.5, 29.0], "elements": "Si O Si O Si O Si Si O O O Si O Si O O O Si O O O O Si O Si O O O O Si O O O O O O Si Si Si Si Si O O O O O Si O O O O O O O O O Si O O O Si Si O O O Si O Si O O Si Si O O Hf Hf O O Hf O Hf O O O O Hf Hf O Hf O Hf O O Hf O O O O O Hf O Hf O O O O Hf O O O O Hf O O Hf O O Hf Hf O O Hf O Hf Hf O Hf O O O Hf O O O Hf O O O O O O Hf Hf O O O Ca O Ca Ca Sc O Ca Ca O O O O Sc O Ca", "tags": "01010000111111011111110110011001001011101000011110000010000101001101001012122112212112211222111221112121111122121111221112221212122122122212122211111111111111111", "positions_angstrom": [[3.743, 9.258, 7.533], [8.753, 8.59, 15.724], [0.996, 9.025, 6.692], [5.099, 3.528, 11.203], [5.669, 6.847, 7.7], [3.729, 0.395, 7.747], [1.188, 6.043, 6.373], [9.689, 3.949, 6.141], [9.902, 7.689, 12.361], [1.56, 4.743, 12.548], [7.668, 7.587, 11.118], [8.754, 1.204, 9.636], [3.638, 8.9, 11.547], [1.958, 4.781, 11.009], [6.398, 7.084, 9.125], [0.916, 8.394, 16.489], [4.696, 2.485, 15.08], [8.322, 7.544, 12.582], [0.493, 4.861, 10.191], [9.152, 2.523, 10.571], [9.637, 6.467, 17.73], [2.686, 3.433, 10.398], [3.985, 4.706, 6.494], [6.946, 0.156, 14.928], [5.133, 4.051, 14.882], [5.349, 4.508, 5.568], [6.988, 3.467, 7.402], [5.751, 4.56, 13.446], [9.514, 4.082, 12.848], [10.188, 5.199, 8.807], [9.614, 4.097, 7.768], [1.869, 10.472, 10.284], [8.946, 6.193, 9.091], [3.477, 3.138, 6.732], [2.141, 7.378, 13.179], [4.702, 2.614, 8.814], [6.348, 4.112, 11.99], [10.331, 8.37, 15.286], [4.102, 2.646, 10.335], [4.295, 1.884, 7.43], [7.426, 9.144, 14.892], [2.595, 9.152, 6.384], [4.532, 5.652, 7.744], [8.241, 4.316, 5.436], [0.747, 9.041, 8.303], [2.956, 6.128, 10.894], [2.617, 7.547, 11.681], [8.696, 0.015, 10.708], [0.165, 9.744, 14.459], [8.18, 1.117, 6.398], [0.695, 7.567, 6.025], [9.844, 1.242, 8.407], [0.072, 10.287, 6.204], [0.232, 5.026, 5.555], [4.108, 1.119, 11.014], [2.716, 5.594, 5.969], [6.854, 4.629, 6.25], [5.634, 1.477, 6.617], [7.288, 1.22, 8.808], [2.001, 3.539, 18.165], [9.772, 1.103, 6.756], [8.975, 2.768, 12.191], [5.046, 8.304, 7.197], [3.22, 8.6, 8.926], [7.113, 5.105, 10.933], [7.568, 6.414, 10.022], [6.85, 6.189, 6.76], [1.774, 9.029, 9.515], [0.929, 5.877, 7.984], [10.278, 2.436, 5.957], [3.029, 10.464, 11.496], [7.044, 1.832, 7.312], [1.168, 4.589, 16.09], [3.197, 3.13, 21.552], [5.61, 4.958, 17.976], [1.948, 6.622, 23.138], [6.052, 4.877, 23.562], [7.197, 1.401, 18.855], [6.004, 10.142, 19.492], [0.802, 4.873, 23.564], [1.949, 3.124, 23.138], [3.717, 4.718, 15.317], [8.446, 3.124, 21.552], [5.225, 10.0, 17.669], [7.29, 2.796, 12.306], [9.86, 8.372, 22.034], [7.198, 3.125, 23.138], [6.854, 6.704, 17.837], [3.402, 2.918, 19.453], [0.804, 8.373, 23.558], [4.611, 8.376, 22.034], [5.726, 10.126, 21.748], [2.909, 1.087, 17.243], [8.364, 3.1, 19.42], [4.263, 4.89, 19.828], [0.804, 1.375, 23.561], [8.446, 6.628, 21.551], [9.615, 1.554, 19.895], [8.093, 6.3, 13.534], [8.32, 6.526, 19.319], [3.245, 4.878, 23.51], [3.369, 6.805, 19.489], [0.474, 6.621, 21.748], [0.482, 10.047, 18.527], [4.241, 6.464, 17.69], [4.883, 8.356, 19.893], [9.044, 0.171, 18.556], [9.231, 3.524, 17.688], [0.476, 3.125, 21.748], [3.195, 10.124, 21.55], [1.561, 6.17, 18.843], [9.861, 4.873, 22.035], [1.942, 1.616, 19.906], [6.265, 4.518, 16.035], [5.134, 8.16, 16.903], [2.454, 8.532, 19.021], [8.496, 1.378, 23.509], [1.947, 10.123, 23.135], [2.65, 3.054, 16.225], [9.095, 0.799, 16.72], [4.626, 3.196, 17.785], [9.861, 1.375, 22.034], [6.053, 1.375, 23.563], [7.197, 6.626, 23.137], [0.339, 4.685, 17.87], [3.246, 8.375, 23.508], [0.589, 7.952, 18.426], [3.245, 1.377, 23.503], [9.7, 8.027, 19.86], [8.492, 4.876, 23.506], [4.611, 4.876, 22.035], [9.593, 4.892, 19.877], [8.496, 8.375, 23.51], [8.445, 10.126, 21.552], [2.412, 0.122, 18.877], [5.725, 3.125, 21.749], [3.196, 6.625, 21.551], [6.054, 8.378, 23.561], [7.641, 9.242, 18.86], [0.472, 10.124, 21.748], [7.03, 4.674, 19.362], [4.613, 1.375, 22.032], [7.199, 10.125, 23.139], [5.725, 6.627, 21.747], [2.259, 0.237, 12.847], [9.305, 1.42, 13.09], [7.115, 0.456, 12.41], [1.347, 1.876, 15.272], [2.485, 10.252, 15.042], [6.016, 1.464, 16.631], [10.046, 1.174, 15.039], [4.556, 1.196, 19.866], [2.379, 6.528, 15.218], [8.037, 6.178, 15.754], [10.444, 6.816, 14.856], [7.751, 8.945, 13.278], [6.386, 8.009, 15.376], [3.638, 8.426, 15.786], [10.465, 5.82, 13.079], [1.337, 8.063, 10.722], [0.052, 9.892, 12.079]]}, "structure_after_r2SCAN": {"cell_angstrom": [10.5, 10.5, 29.0], "elements": "Si O Si O Si O Si Si O O O Si O Si O O O Si O O O O Si O Si O O O O Si O O O O O O Si Si Si Si Si O O O O O Si O O O O O O O O O Si O O O Si Si O O O Si O Si O O Si Si O O Hf Hf O O Hf O Hf O O O O Hf Hf O Hf O Hf O O Hf O O O O O Hf O Hf O O O O Hf O O O O Hf O O Hf O O Hf Hf O O Hf O Hf Hf O Hf O O O Hf O O O Hf O O O O O O Hf Hf O O O Ca O Ca Ca Sc O Ca Ca O O O O Sc O Ca", "tags": "01010000111111011111110110011001001011101000011110000010000101001101001012122112212112211222111221112121111122121111221112221212122122122212122211111111111111111", "positions_angstrom": [[3.743, 9.258, 7.533], [8.878, 8.764, 15.686], [0.996, 9.025, 6.692], [5.115, 3.527, 11.203], [5.669, 6.847, 7.7], [3.729, 0.395, 7.747], [1.188, 6.043, 6.373], [9.689, 3.949, 6.141], [9.984, 7.727, 12.287], [1.601, 4.752, 12.53], [7.693, 7.606, 11.1], [8.752, 1.229, 9.62], [3.684, 8.901, 11.491], [1.978, 4.783, 10.988], [6.398, 7.084, 9.125], [1.08, 8.542, 16.373], [4.778, 2.663, 15.0], [8.41, 7.602, 12.533], [0.505, 4.864, 10.185], [9.128, 2.576, 10.521], [9.8, 6.636, 17.628], [2.696, 3.423, 10.396], [3.985, 4.706, 6.494], [6.971, 0.229, 14.836], [5.247, 4.223, 14.825], [5.349, 4.508, 5.568], [6.988, 3.467, 7.402], [5.82, 4.699, 13.372], [9.552, 4.13, 12.82], [10.188, 5.199, 8.807], [9.614, 4.097, 7.768], [1.896, 10.478, 10.27], [8.946, 6.193, 9.091], [3.477, 3.138, 6.732], [2.217, 7.392, 13.138], [4.702, 2.614, 8.814], [6.376, 4.148, 11.948], [10.443, 8.518, 15.209], [4.119, 2.652, 10.333], [4.295, 1.884, 7.43], [7.544, 9.246, 14.825], [2.595, 9.152, 6.384], [4.532, 5.652, 7.744], [8.241, 4.316, 5.436], [0.747, 9.041, 8.303], [2.98, 6.123, 10.847], [2.666, 7.549, 11.634], [8.724, 0.045, 10.693], [0.267, 9.881, 14.373], [8.18, 1.117, 6.398], [0.695, 7.567, 6.025], [9.844, 1.242, 8.407], [0.072, 10.287, 6.204], [0.232, 5.026, 5.555], [4.158, 1.116, 10.973], [2.716, 5.594, 5.969], [6.854, 4.629, 6.25], [5.634, 1.477, 6.617], [7.288, 1.22, 8.808], [2.142, 3.682, 18.058], [9.772, 1.103, 6.756], [8.998, 2.833, 12.143], [5.046, 8.304, 7.197], [3.22, 8.6, 8.926], [7.138, 5.112, 10.882], [7.583, 6.434, 10.01], [6.85, 6.189, 6.76], [1.781, 9.035, 9.506], [0.929, 5.877, 7.984], [10.278, 2.436, 5.957], [3.086, 10.464, 11.458], [7.044, 1.832, 7.312], [1.296, 4.738, 15.962], [3.389, 3.294, 21.423], [5.774, 5.113, 17.904], [2.14, 6.786, 23.009], [6.243, 5.041, 23.433], [7.379, 1.58, 18.712], [6.188, 10.322, 19.38], [0.993, 5.037, 23.436], [2.14, 3.288, 23.009], [3.854, 4.917, 15.276], [8.638, 3.288, 21.423], [5.371, 10.178, 17.586], [7.319, 2.844, 12.3], [10.052, 8.536, 21.905], [7.39, 3.289, 23.01], [7.018, 6.852, 17.761], [3.571, 3.068, 19.329], [0.996, 8.537, 23.429], [4.802, 8.54, 21.905], [5.917, 10.29, 21.62], [3.074, 1.255, 17.142], [8.539, 3.262, 19.292], [4.439, 5.054, 19.711], [0.995, 1.539, 23.432], [8.637, 6.792, 21.422], [9.797, 1.722, 19.749], [8.195, 6.368, 13.498], [8.503, 6.676, 19.215], [3.436, 5.042, 23.381], [3.525, 6.969, 19.368], [0.666, 6.785, 21.62], [0.639, 10.206, 18.37], [4.414, 6.623, 17.589], [5.062, 8.516, 19.756], [9.208, 0.357, 18.395], [9.363, 3.719, 17.547], [0.668, 3.289, 21.619], [3.387, 10.288, 21.421], [1.746, 6.332, 18.682], [10.053, 5.037, 21.906], [2.131, 1.752, 19.798], [6.404, 4.662, 15.952], [5.317, 8.324, 16.845], [2.587, 8.694, 18.981], [8.687, 1.542, 23.381], [2.139, 10.287, 23.006], [2.783, 3.216, 16.109], [9.24, 0.991, 16.563], [4.79, 3.355, 17.681], [10.053, 1.539, 21.905], [6.245, 1.539, 23.434], [7.389, 6.79, 23.008], [0.501, 4.841, 17.746], [3.437, 8.539, 23.38], [0.746, 8.111, 18.316], [3.437, 1.54, 23.374], [9.871, 8.195, 19.749], [8.684, 5.04, 23.378], [4.802, 5.04, 21.906], [9.793, 5.044, 19.756], [8.688, 8.539, 23.381], [8.637, 10.29, 21.424], [2.561, 0.264, 18.753], [5.916, 3.289, 21.621], [3.388, 6.789, 21.422], [6.246, 8.542, 23.432], [7.814, 9.422, 18.718], [0.664, 10.288, 21.619], [7.205, 4.831, 19.28], [4.805, 1.539, 21.904], [7.391, 10.289, 23.01], [5.916, 6.791, 21.618], [2.352, 0.257, 12.817], [9.362, 1.475, 13.002], [7.148, 0.501, 12.357], [1.507, 2.021, 15.161], [2.607, 10.383, 15.012], [6.113, 1.625, 16.526], [10.202, 1.345, 14.898], [4.77, 1.389, 19.755], [2.509, 6.708, 15.206], [8.2, 6.294, 15.709], [10.52, 6.957, 14.808], [7.892, 9.028, 13.223], [6.535, 8.082, 15.306], [3.812, 8.599, 15.75], [10.538, 5.87, 13.07], [1.371, 8.062, 10.705], [0.096, 9.951, 12.03]]}, "run_times": ["melt and quench of 2 cells with the learned potential PET-MAD, 64 runs (161 atoms): 2,062 to 7,058 s each on 4 vCPUs (AMD EPYC, Intel Xeon).", "r²SCAN relaxation, 128 runs (161 atoms): 92 to 856 s each on 16 vCPUs (AMD EPYC, Intel Xeon).", "HSE06 single point, 4 runs (161 atoms): 427 to 442 s each on 16 vCPUs (AMD EPYC)."]}